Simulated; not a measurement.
{"formula": "La11Co4In9", "space_group": "P2/m", "property": "electric field gradients and quadrupole couplings", "method": {"name": "r²SCAN", "program": "dft", "known_error": "In our tests on 74 crystals, none a known magnet or with a U, 83 quadrupole couplings lay typically 10% from the measured ones, but small ones can be far off, and in four salts with nearly degenerate d orbitals Fe's Mössbauer splittings were mostly 1.6 to 3 times too large."}, "notes": ["The gradients are for atoms at rest. Vzz is the tensor's principal value of largest size. A coupling is the size of eQVzz/h, for the isotope's tabulated quadrupole moment Q (Stone, IAEA, INDC(NDS)-0833, 2021). A site's number counts its element's sites in the structure's order.", "Spin–orbit coupling is left out, which can move the gradients at and beside In. In our tests it moved some heavy elements' by next to nothing, and Bi's in Bi₂Se₃ by over half.", "The gradients are those of the magnetic state, whose order, uneven filling of the orbitals or slight distortion can give a site a gradient or an asymmetry that the structure's symmetry forbids. Where it makes a site's atoms differ, the largest is given. An NQR line leaves out the hyperfine field of that order, which would split it.", "The remaining notes are on the crystal's structure and ground state.", "r²SCAN puts the magnetic metals Cr, Fe and Co too low in energy beside many of their compounds, so one that has been made can seem unstable, most of all where that element is among its competing phases.", "r²SCAN can give a metal moments that are too large, or that the real one lacks, and can choose the wrong order."], "caution": "Some of these results are doubtful; see the notes after them.", "values": {"sites": {"La1": {"Vzz_1e21_V_per_m2": 14.9, "asymmetry": 0.04, "isotope": "139La", "quadrupole_coupling_size_MHz": 74.3, "highest_NQR_line_MHz": 15.9}, "La2": {"Vzz_1e21_V_per_m2": -4.02, "asymmetry": 0.94, "isotope": "139La", "quadrupole_coupling_size_MHz": 20.0, "highest_NQR_line_MHz": 3.89}, "La3": {"Vzz_1e21_V_per_m2": 5.45, "asymmetry": 0.64, "isotope": "139La", "quadrupole_coupling_size_MHz": 27.2, "highest_NQR_line_MHz": 5.57}, "La4": {"Vzz_1e21_V_per_m2": -1.91, "asymmetry": 0.61, "isotope": "139La", "quadrupole_coupling_size_MHz": 9.52, "highest_NQR_line_MHz": 1.96}, "La5": {"Vzz_1e21_V_per_m2": 2.3, "asymmetry": 0.61, "isotope": "139La", "quadrupole_coupling_size_MHz": 11.5, "highest_NQR_line_MHz": 2.36}, "La6": {"Vzz_1e21_V_per_m2": 5.95, "asymmetry": 0.77, "isotope": "139La", "quadrupole_coupling_size_MHz": 29.6, "highest_NQR_line_MHz": 5.95}, "Co1": {"Vzz_1e21_V_per_m2": -0.97, "asymmetry": 0.03, "isotope": "59Co", "quadrupole_coupling_size_MHz": 9.86, "highest_NQR_line_MHz": 2.11}, "Co2": {"Vzz_1e21_V_per_m2": 6.91, "asymmetry": 0.79, "isotope": "59Co", "quadrupole_coupling_size_MHz": 70.2, "highest_NQR_line_MHz": 14.0}, "In1": {"Vzz_1e21_V_per_m2": 6.34, "asymmetry": 0.58, "Vzz_axis": "along b", "isotope": "115In", "quadrupole_coupling_size_MHz": 118, "highest_NQR_line_MHz": 19.2}, "In2": {"Vzz_1e21_V_per_m2": 6.69, "asymmetry": 0.84, "Vzz_axis": "along b", "isotope": "115In", "quadrupole_coupling_size_MHz": 125, "highest_NQR_line_MHz": 19.6}, "In3": {"Vzz_1e21_V_per_m2": 7.38, "asymmetry": 0.29, "Vzz_axis": "along b", "isotope": "115In", "quadrupole_coupling_size_MHz": 138, "highest_NQR_line_MHz": 22.8}, "In4": {"Vzz_1e21_V_per_m2": -7.91, "asymmetry": 0.89, "Vzz_axis": "towards a neighbouring Co", "isotope": "115In", "quadrupole_coupling_size_MHz": 148, "highest_NQR_line_MHz": 23.0}, "In5": {"Vzz_1e21_V_per_m2": 7.51, "asymmetry": 0.48, "Vzz_axis": "along b", "isotope": "115In", "quadrupole_coupling_size_MHz": 140, "highest_NQR_line_MHz": 22.9}}}, "structure": {"cell": {"a": 13.534, "b": 3.862, "c": 13.662, "beta": 112.36}, "sites": [["La", "1a", 0, 0, 0], ["La", "2m", 0.0781, 0, 0.4172], ["La", "2m", 0.16, 0, 0.8376], ["La", "2m", 0.3161, 0, 0.3092], ["La", "2m", 0.3787, 0, 0.6304], ["La", "2m", 0.4171, 0, 0.0722], ["Co", "2n", 0.2542, 0.5, 0.4505], ["Co", "2n", 0.4433, 0.5, 0.235], ["In", "1h", 0.5, 0.5, 0.5], ["In", "2n", 0.0836, 0.5, 0.2209], ["In", "2n", 0.1648, 0.5, 0.6327], ["In", "2n", 0.2214, 0.5, 0.0834], ["In", "2n", 0.3653, 0.5, 0.833]], "relaxed_in": "r²SCAN", "starting_structure": "a calculated one from the Alexandria database"}, "ground_state": {"method": "r²SCAN", "program": "dft", "energy_above_hull_meV_per_atom": 55, "magnetic_order": "ferrimagnetic"}, "notes_on_the_results": {"notes": ["By Löwdin's projections, In3's p orbital along the axis of Vzz holds 0.69 electrons, and the two across it 0.79 each on average; In4's p orbital along the axis of Vzz holds 0.83 electrons, and the two across it 0.71 each on average; In5's p orbital along the axis of Vzz holds 0.68 electrons, and the two across it 0.79 each on average. These counts move charge from anions to cations, so they compare only between sites with like neighbours, and to about 0.03 electron. In our tests an imbalance of under 0.2 electron followed the gradient poorly.", "At La1, La2, La3, La4, La5, La6, Co1 and Co2, a coarser mesh of k-points may change the gradient by up to a quarter, or by 0.04 × 10²¹ V/m² where it is small.", "Where the asymmetry is near 1, Vzz's sign and axis say little.", "The remaining notes are on the crystal's structure and ground state.", "The crystal's relaxation began in space group Cmmm with 24 atoms in the primitive cell, and didn't keep that symmetry.", "Against the structure on which the magnetic orders were first compared, the lowest one's relaxation shifts atoms by up to 0.14 Å."]}, "run_times": {"this_property": ["r²SCAN single point with electric field gradients, 2 runs (24 atoms, spin-polarised): 3.9 min (160 k-points) and 11 min (264 k-points) on 16 vCPUs.", "r²SCAN single point (24 atoms, 160 k-points, spin-polarised): 3.6 min on 16 vCPUs (AMD EPYC).", "Together these used 5.0 vCPU-hours."]}}